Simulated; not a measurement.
{"material": "amorphous Li₃₅Si₃₀B₂₇Al₈ oxide", "nominal_atomic_percent": {"Al": 3.48, "B": 11.74, "Li": 15.22, "O": 56.52, "Si": 13.04}, "how_its_cells_were_made": "The learned potential PET-MAD-S 1.6 cooled 6 melts of about 100 atoms (starting temperature 3800 to 4200 K) at 110 to 120 K/ps, with its pressure corrected to DFT's, to 45% of their starting temperature, and then to 300 K in a few ps. VASP, in r²SCAN+rVV10 without spin, then relaxed each glass's atoms and volume at 0 K. Springs kept the hot anions from pairing. So fast a quench leaves more disorder than a real glass has, and the composition may really crystallise or unmix.", "caution": "Some of these results are doubtful; see the notes after them.", "cells": 6, "density": {"method": "The volume that VASP's r²SCAN+rVV10 gave after the learned potential's quench.", "known_error": "It was 4% from the measured density (root mean square) in 45 oxide glasses and dense films.", "g_per_cm3": 2.27}, "thermal_conductivity": {"method": "Calculated by the harmonic theory of Allen and Feldman, in r²SCAN+rVV10 without spin, by our plane-wave PAW DFT code. That relaxed each cell's atoms again at its volume, to 0.003 eV/Å, and found its force constants by perturbation theory, at 500 eV and Γ. They were interpolated to 4×4×4 wavevectors, with the long-ranged forces of the Born charges. A mode's diffusivity sums its couplings to the others by the heat flux, and we gave that sum's delta function a Gaussian's standard deviation of 1.5 to 1.6 meV, which is four spacings of the lower half of the modes. The modes have Bose–Einstein statistics, and the structure is frozen at every temperature. Anharmonicity, the long free paths of sound waves, any electrons' heat and a film's interfaces are left out.", "known_error": "It usually reads low, and it failed its check on films. For about 55 bulk oxide glasses at room temperature, it gave a median 0.8 of the measured value, and 0.65 to 1.1 for eight in ten. About a quarter of those were measured as diffusivities, which we multiplied by our own heat capacities. For 19 oxide and nitride films the median was 0.8 too, but that range was 0.5 to 1.6, and it predicted the changes between one laboratory's films no better than assuming none. In–Zn and In–Ga–Zn oxides read 0.45 to 0.75, and no oxide of Hf or Zr could be checked. Other temperatures are nearly unchecked, and the cold values can be much lower still, as Si₃N₄'s was at 100 K.", "numerical_tests": "In tests on three to fourteen oxide cells each, other k-points, a higher cutoff or HSE06 moved the value at 300 K by under 2%. Twice the atoms moved Al₂O₃'s by 2%, and SiO₂'s by −1 ± 8%. VASP's force constants, with our own sum, agreed within 3% in two cells.", "cautions": ["Some of these results are doubtful; see the notes after them."], "at_300_k_w_per_m_k": 0.867, "its_standard_error_over_the_cells": 0.03, "by_cell_at_300_k_w_per_m_k": {"1": 0.936, "2": 0.963, "3": 0.747, "4": 0.845, "5": 0.862, "6": 0.851}, "thermal_diffusivity_at_300_k_mm2_per_s": 0.403, "by_temperature_w_per_m_k": {"100 K": 0.421, "150 K": 0.593, "200 K": 0.715, "250 K": 0.802, "300 K": 0.867, "400 K": 0.955, "500 K": 1.01, "600 K": 1.05}, "notes_on_the_results": {"cautions": ["In cell 4, some interpolated modes away from Γ are imaginary, and are left out."]}}, "minimum_thermal_conductivity": {"method": "Cahill and Pohl's formula, for comparison, with the speeds of sound from Voigt's averages of VASP's r²SCAN+rVV10 elastic constants. For those a learned potential proposed how the ions follow a strain.", "known_error": "For about 75 oxides and nitrides, the value at 300 K was a median 1.0 times the measured one, and 0.7 to 1.6 for eight in ten. Such cells' Young's moduli average about a fifth under the measured ones, so the speeds are probably a tenth low.", "longitudinal_and_transverse_speeds_km_per_s": [5.49, 3.18], "at_300_k_w_per_m_k": 1.1, "at_high_temperature_w_per_m_k": 1.3}, "thermodynamics": {"method": "Our harmonic sums over the same r²SCAN+rVV10 modes of our DFT code, at constant volume.", "known_error": "They weren't checked against measurements. They leave out anharmonicity, expansion, the glass transition and the configurational entropy.", "heat_capacity_j_per_g_k": {"100 K": 0.339, "150 K": 0.535, "200 K": 0.699, "250 K": 0.835, "300 K": 0.947, "400 K": 1.12, "500 K": 1.23, "600 K": 1.31}, "vibrational_entropy_at_300_k_j_per_k_and_mole_of_atoms": 14.4, "zero_point_energy_mev_per_atom": 103.0}, "vibrations": {"method": "Our sums over the same harmonic r²SCAN+rVV10 modes and Allen–Feldman diffusivities of our DFT code, with the cells pooled. A participation ratio is 1 where all atoms share a mode's energy equally.", "known_error": "They weren't checked against measurements. In four cells of various glasses, VASP's wavenumbers agreed within about 5 cm⁻¹ (root mean square). So small a cell describes the lowest band poorly, and overstates a localised mode's participation ratio.", "columns": ["per cent of the modes", "their mean diffusivity in mm²/s", "per cent of the conductivity at 300 K", "their mean participation ratio at Γ", "per cent of the infrared intensity at Γ, by the Born charges of every cell"], "by_wavenumber_per_cm": {"0 to 100": [5.6, 0.746, 16.9, 0.42, 0.3], "100 to 200": [12.8, 0.552, 27.7, 0.42, 1.6], "200 to 300": [12.4, 0.434, 19.6, 0.39, 3.0], "300 to 400": [12.4, 0.364, 14.6, 0.37, 5.4], "400 to 500": [10.9, 0.323, 10.0, 0.38, 7.9], "500 to 600": [8.5, 0.237, 4.8, 0.29, 6.5], "600 to 700": [7.0, 0.205, 2.8, 0.26, 5.1], "700 to 800": [6.5, 0.168, 1.7, 0.23, 5.3], "800 to 900": [3.5, 0.079, 0.3, 0.14, 4.7], "900 to 1000": [4.6, 0.118, 0.5, 0.13, 11.6], "1000 to 1100": [5.7, 0.171, 0.7, 0.15, 16.0], "1100 to 1200": [3.8, 0.173, 0.3, 0.12, 8.5], "1200 to 1300": [1.8, 0.174, 0.1, 0.07, 7.7], "1300 to 1400": [1.7, 0.118, 0.1, 0.05, 5.2], "1400 to 1500": [2.1, 0.147, 0.1, 0.05, 8.8], "1500 to 1600": [0.5, 0.111, 0.0, 0.04, 1.2], "1600 to 1700": [0.1, 0.021, 0.0, 0.02, 0.2], "1700 to 1800": [0.1, 0.003, 0.0, 0.02, 0.1], "2000 to 2100": [0.2, 0.02, 0.0, 0.02, 0.7]}}, "dielectric_response": {"method": "Perturbation theory in r²SCAN+rVV10 by our DFT code, on a shifted 2×2×2 mesh, with the ions' part from the harmonic modes at Γ. One soft mode can dominate that part in a cell, so these are medians over every cell.", "known_error": "These weren't themselves checked against measurements. In 356 oxide cells both constants were a median 2% above those of a method in VASP, whose static constant erred by about 25% against measured oxides. That one was 1.6 to 1.8 times too high for five of nine films with much La or Zr, and only 0.4 to 0.6 of the four highest measured constants, those of Nb₂O₅, SrTa₂O₆, LaLuO₃ and a bismuth borate.", "electronic_dielectric_constant": 2.35, "static_dielectric_constant": 6.11, "mean_born_charges_e": {"Al": 2.66, "B": 2.13, "Li": 1.06, "O": -1.61, "Si": 3.11}}, "notes_on_the_results": {"caution": ["In these cells, as last relaxed in r²SCAN+rVV10 by our DFT code, boron has only two neighbours within 2 Å at 3 of 70 sites. The learned potential's fast quench often leaves such atoms, which a real glass needn't have. In r²SCAN+rVV10, cells with them typically have a harmonic mode at 1,800 to 2,100 cm⁻¹, which cells without them lack."]}, "run_times": ["r²SCAN+rVV10 relaxation, perturbation theory with a field and Allen–Feldman sums in our DFT code, 6 runs (99 to 103 atoms): 274 to 380 s each on 16 vCPUs (AMD EPYC)."]}